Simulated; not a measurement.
{"property": "cleavage", "host": "NiSi", "host_structure": "MnP-type", "plane": "(1 0 0)", "series": ["The cleavage of MnP-type NiSi", "The cleavage of MnP-type crystals on (1 0 0)"], "definition": "The work of separation is the energy to part the crystal at a cut, per unit area, and so is the sum of the two new faces' energies. The rigid one moves the two sides apart with no atom relaxed, and the traction is its slope with the opening. The cut is the one with the lowest relaxed work that was found in the plane's own cell, and the lowest work also counts any wider cell that was searched. Griffith's toughness is the stress intensity at which a sharp mode-I crack on this plane releases the lowest work, by anisotropic elasticity in plane strain. It is given as a range over the directions of the crack's front. It leaves out lattice trapping and plastic flow, so a ductile metal's real toughness is far higher. The z axis is the plane's normal, so a slab's upper face is (1 0 0).", "method": "r²SCAN in VASP 6.6.1 (a patched build), on 24 atoms that are 15.3 Å thick, in a cell of 3.35 × 5.56 Å, with about 12.5 Å of vacuum once they're apart. The learned potential PET-MAD ranked 8 cuts of the plane's own cell, and searched the lowest for other forms, in 158 relaxations from shakes and bursts of heat. It searched 3 doubled cells likewise, for reconstructions and stepped cuts, in 1170 more. r²SCAN then relaxed the starts that are listed, and every value and structure here is DFT's. No atom was added or removed, and a reconstruction of a longer period would be missed. Proposed forms in which a layer peels off were left out, since in a metastable crystal they begin another phase. So were clean faces on which the search's heat or hard shakes had put an atom on another element's site, or sunk one metal below another, which takes diffusion. The slab's middle, with 6 of its atoms, was held as in the crystal. The rest was relaxed on 24 k-points, and the energy is on 72 k-points, with Methfessel–Paxton smearing of 0.2 eV and, where its faces differ, a dipole correction. A relaxation had that only if the slab has a gap and its two vacuum levels differ by over 1 eV. The closed cell has the same points in the plane, and its cut was opened by lengthening its third vector, with fewer points along that as it opens, which can move the curve's tail by up to 3% of the work. All values are from plane waves to 600 eV and the PAW datasets Ni_sv_GW and Si. Stresses were corrected for the basis's Pulay stress. Moments, parallel on each face, were tried on any d elements among the atoms that lose bonds. A magnetic state is given if it's over 4 meV lower, so where moments are just setting in, a traction can be too high by a few per cent of the peak. PBEsol, RPBE and r²SCAN+rVV10 repeated the key energies, and the traction at r²SCAN's peak, as single points on its structures, strained to their own lattices, but for r²SCAN+rVV10, which is on r²SCAN's. The other functionals had the starting moments of r²SCAN's magnetic states, and tried no others. Bader's charges are from critic2. Neighbours are listed out to 2.76 Å, or to 1.22 times the nearest one's distance if that is more, and gaps are those on the k-mesh. There is no spin–orbit coupling, zero-point motion or temperature.", "known_errors": "The main method missed its check against published measurements, most of them taken from abstracts or at second hand: Griffith's toughness was off by 64% (1.3 MPa√m) at the median of 12 measured planes of metallic crystals, and too low in 9, as plastic flow adds to the real one, and the order was right in 60% of the pairs whose measurements differ by over 30%. The plane of lowest toughness was one that is seen to cleave most readily in 36 of 47 crystals. In a sample of planes, a finer k-mesh or a thicker slab moved the work by under 1%, but by 3% where a face reconstructs deeply. Single points in a second code, our DFT code, on the same structures gave most works within 2%, and all within about 4%. With dispersion a slab still attracts its images: twice the vacuum raised such functionals' works by up to 0.013 J/m², which is 3% of a layered crystal's. A harder search of the wider cells was then added wherever a wider form competes, except in metallic elements, but such a plane may have a still lower one. The traction is that of the cut of the lowest rigid work, and on the learned potential another cut's peak is over 10% lower in 4% of planes.", "doubts": ["Some of these results are doubtful; see the notes after them."], "rigid_work_of_separation_J_per_m2": {"r2SCAN": 4.9, "PBEsol": 5.05, "RPBE": 3.96, "r2SCAN+rVV10": 5.46}, "relaxed_work_of_separation_J_per_m2": {"r2SCAN": 4.7, "PBEsol": 4.89, "RPBE": 3.81, "r2SCAN+rVV10": 5.26}, "relaxed_work_of_separation_in_a_wider_cell_J_per_m2": {"r2SCAN": 4.28, "PBEsol": 4.57, "RPBE": 3.57, "r2SCAN+rVV10": 4.84}, "agreement_on_the_lowest_work": "The methods span 1.27 J/m², or 29% of their mean size.", "peak_traction_GPa": {"r2SCAN": 35.2, "PBEsol": 35.6, "RPBE": 29.9, "r2SCAN+rVV10": 36.5}, "agreement_on_the_traction": "The methods span 6.6 GPa, or 19% of their mean size.", "opening_at_the_peak_r2SCAN_ang": 0.6, "Griffith_toughness_r2SCAN_MPa_sqrt_m": [1.04, 1.14], "stiffness_along_the_normal_r2SCAN_GPa": 309, "cut": {"bonds_broken_in_the_cell": "2 Ni–Si of 2.26 Å, 4 Ni–Si of 2.39 Å, 2 Ni–Ni of 2.64 Å", "outermost_atoms": "1 Si on both faces", "gap_between_its_atomic_planes_ang": 0.73, "bonds_broken_per_nm2": 43.0, "rigid_work_per_broken_bond_r2SCAN_eV": 0.71}, "perfect_crystal_r2SCAN": {"space_group": "Pnma (62)", "conventional_cell_to_which_the_indices_refer": {"a_ang": 5.11, "b_ang": 3.347, "c_ang": 5.561}, "atoms": [{"element": "Si", "neighbours_ang": "1 Ni at 2.264, 2 Ni at 2.304, 1 Ni at 2.363, 2 Ni at 2.389, 2 Si at 2.646", "bader_charge_e": 0.56}, {"element": "Ni", "neighbours_ang": "1 Si at 2.264, 2 Si at 2.304, 1 Si at 2.363, 2 Si at 2.389, 2 Ni at 2.644, 2 Ni at 2.686", "bader_charge_e": -0.56}]}, "rigid_opening_r2SCAN": {"columns": ["opening_ang", "energy_J_per_m2", "traction_GPa"], "rows": ["0 | 0.0 | -0.67", "0.15 | 0.138 | 17.7", "0.3 | 0.493 | 28.4", "0.45 | 0.969 | 33.8", "0.6 | 1.492 | 35.2", "0.8 | 2.178 | 33.0", "1.05 | 2.936 | 27.4", "1.4 | 3.73 | 18.0", "1.9 | 4.348 | 7.69", "2.6 | 4.681 | 2.71", "3.6 | 4.853 | 0.54", "apart | 4.9 | –"]}, "starts_on_the_coarser_mesh_r2SCAN": [{"start": "the rigid cut", "work_J_per_m2": 4.7, "ended": "as the one given"}, {"start": "the rigid cut", "cut": {"bonds_broken_in_the_cell": "1 Ni–Si of 2.26 Å, 2 Ni–Si of 2.30 Å, 1 Ni–Si of 2.36 Å, 6 Ni–Si of 2.39 Å, 2 Ni–Ni of 2.64 Å, 2 Ni–Ni of 2.69 Å", "outermost_atoms": "1 Ni on the upper face and 1 Si on the lower", "shape": "the sides interlock by 0.95 Å"}, "work_J_per_m2": 7.1}, {"start": "the rigid cut", "cut": {"bonds_broken_in_the_cell": "1 Ni–Si of 2.26 Å, 2 Ni–Si of 2.30 Å, 1 Ni–Si of 2.36 Å, 2 Ni–Si of 2.39 Å, 2 Ni–Ni of 2.64 Å, 2 Si–Si of 2.65 Å", "outermost_atoms": "1 Ni on the upper face and 1 Si on the lower", "gap_between_its_atomic_planes_ang": 0.87}, "work_J_per_m2": 5.21}, {"start": "the potential's lowest", "cut": {"bonds_broken_in_the_cell": "1 Ni–Si of 2.26 Å, 2 Ni–Si of 2.30 Å, 1 Ni–Si of 2.36 Å, 6 Ni–Si of 2.39 Å, 2 Ni–Ni of 2.64 Å, 2 Ni–Ni of 2.69 Å", "outermost_atoms": "1 Ni on the upper face and 1 Si on the lower", "shape": "the sides interlock by 0.95 Å"}, "work_J_per_m2": 4.87}, {"start": "the potential's lowest", "cut": {"bonds_broken_in_the_cell": "1 Ni–Si of 2.26 Å, 2 Ni–Si of 2.30 Å, 1 Ni–Si of 2.36 Å, 2 Ni–Si of 2.39 Å, 2 Ni–Ni of 2.64 Å, 2 Si–Si of 2.65 Å", "outermost_atoms": "1 Ni on the upper face and 1 Si on the lower", "gap_between_its_atomic_planes_ang": 0.87}, "work_J_per_m2": 4.78}, {"start": "a shake of the best", "work_J_per_m2": 4.7}, {"start": "the potential's lowest", "cells": 2, "cut": "another, which is stepped", "work_J_per_m2": 4.41}, {"start": "the potential's lowest", "cells": 2, "work_J_per_m2": 4.67}, {"start": "the potential's lowest", "cells": 2, "cut": "another, which is stepped", "work_J_per_m2": 4.28, "ended": "as the one given"}], "relaxed_slab_r2SCAN": {"work_function_eV": 4.93, "outermost_atoms_of_either_face": [{"element": "Si", "depth_ang": 0.0, "moved_outwards_ang": -0.09, "moved_sideways_ang": 0.04, "neighbours_ang": "2 Ni at 2.277, 1 Ni at 2.316, 2 Si at 2.546", "bader_charge_e": 0.43}, {"element": "Ni", "depth_ang": 0.81, "moved_outwards_ang": -0.03, "moved_sideways_ang": 0.07, "neighbours_ang": "2 Si at 2.215, 1 Si at 2.254, 1 Si at 2.316, 1 Ni at 2.615, 2 Ni at 2.702", "bader_charge_e": -0.6}, {"element": "Ni", "depth_ang": 0.88, "moved_outwards_ang": -0.02, "moved_sideways_ang": 0.05, "neighbours_ang": "2 Si at 2.277, 2 Si at 2.353, 1 Si at 2.381, 1 Ni at 2.632, 2 Ni at 2.702", "bader_charge_e": -0.57}, {"element": "Si", "depth_ang": 1.65, "moved_outwards_ang": 0.09, "moved_sideways_ang": 0.01, "neighbours_ang": "2 Ni at 2.215, 1 Ni at 2.313, 1 Ni at 2.381, 2 Ni at 2.456, 2 Si at 2.546", "bader_charge_e": 0.65}, {"element": "Si", "depth_ang": 2.43, "moved_outwards_ang": 0.03, "moved_sideways_ang": 0.02, "neighbours_ang": "1 Ni at 2.254, 2 Ni at 2.330, 2 Ni at 2.353, 1 Ni at 2.369, 2 Si at 2.637", "bader_charge_e": 0.53}], "structure": {"cell_ang": [[3.347, 0.0, 0.0], [0.0, 5.561, 0.0], [0.0, 0.0, 27.1]], "atoms_ang": ["Si -2.510 -2.277 6.341", "Ni -2.510 -4.447 7.153", "Ni -0.837 -1.007 7.219", "Si -0.837 -3.260 7.989", "Si -2.510 -0.451 8.776", "Ni -2.510 -3.828 9.694", "Ni -0.837 -1.752 9.743", "Si -0.837 -5.112 10.605", "Si -2.510 -2.319 11.359", "Ni -2.510 -4.511 12.232", "Ni -0.837 -1.050 12.313", "Si -0.837 -3.246 13.185", "Si -2.510 -0.465 13.914", "Ni -2.510 -3.830 14.787", "Ni -0.837 -1.731 14.867", "Si -0.837 -5.099 15.740", "Si -2.510 -2.332 16.495", "Ni -2.510 -4.533 17.357", "Ni -0.837 -1.048 17.406", "Si -0.837 -3.231 18.324", "Si -2.510 -0.479 19.111", "Ni -2.510 -3.787 19.881", "Ni -0.837 -1.666 19.947", "Si -0.837 -5.058 20.759"]}}, "slab_in_the_wider_cell_r2SCAN": {"cell": "6.49 × 6.49 Å at 118°", "sort": "a stepped cut, which shares the atoms otherwise between the sides", "work_function_eV": {"upper_face": 4.91, "lower_face": 4.8}, "outermost_atoms_of_the_upper_face": [{"element": "Si", "depth_ang": 0.0, "neighbours_ang": "1 Ni at 2.175, 1 Ni at 2.466, 1 Ni at 2.496, 2 Ni at 2.547, 1 Si at 2.634", "bader_charge_e": 0.24}, {"element": "Si", "depth_ang": 0.35, "neighbours_ang": "2 Ni at 2.243, 2 Ni at 2.342, 1 Ni at 2.558, 1 Si at 2.634", "bader_charge_e": 0.37}, {"element": "Ni", "depth_ang": 0.43, "neighbours_ang": "2 Si at 2.246, 1 Si at 2.275, 1 Ni at 2.418, 1 Si at 2.466, 1 Ni at 2.564, 1 Ni at 2.640, 1 Ni at 2.730", "bader_charge_e": -0.31}, {"element": "Ni", "depth_ang": 0.44, "neighbours_ang": "2 Si at 2.238, 1 Si at 2.275, 1 Ni at 2.429, 1 Si at 2.496, 1 Ni at 2.564, 1 Ni at 2.615, 1 Ni at 2.717", "bader_charge_e": -0.31}, {"element": "Si", "depth_ang": 0.68, "neighbours_ang": "2 Ni at 2.251, 2 Ni at 2.275, 1 Ni at 2.446, 1 Si at 2.733", "bader_charge_e": 0.47}], "outermost_atoms_of_the_lower_face": [{"element": "Ni", "depth_ang": 0.0, "neighbours_ang": "2 Si at 2.277, 1 Si at 2.305, 2 Si at 2.375, 1 Ni at 2.524", "bader_charge_e": -0.37}, {"element": "Si", "depth_ang": 0.13, "neighbours_ang": "1 Ni at 2.305, 2 Si at 2.359, 1 Ni at 2.475, 1 Ni at 2.486, 2 Si at 2.776", "bader_charge_e": 0.36}, {"element": "Si", "depth_ang": 0.41, "neighbours_ang": "1 Ni at 2.223, 1 Si at 2.356, 1 Si at 2.376, 1 Ni at 2.377, 2 Ni at 2.468, 1 Ni at 2.493", "bader_charge_e": 0.19}, {"element": "Si", "depth_ang": 0.42, "neighbours_ang": "1 Ni at 2.221, 2 Si at 2.367, 1 Ni at 2.373, 1 Ni at 2.462, 2 Ni at 2.488", "bader_charge_e": 0.2}, {"element": "Si", "depth_ang": 0.73, "neighbours_ang": "1 Ni at 2.207, 1 Ni at 2.279, 1 Ni at 2.369, 1 Si at 2.371, 1 Si at 2.469, 1 Ni at 2.500, 1 Si at 2.530", "bader_charge_e": 0.32}], "structure": {"cell_ang": [[3.347, -5.561, 0.0], [3.347, 5.561, 0.0], [0.0, 0.0, 28.8]], "atoms_ang": ["Si -0.856 -3.284 10.657", "Si 2.523 -3.274 10.670", "Si -2.509 -1.077 7.676", "Si 0.842 -0.635 11.165", "Ni -2.509 -3.378 7.547", "Ni 0.831 -3.799 12.204", "Ni 0.840 -1.018 8.509", "Ni 2.496 -1.727 12.327", "Si -0.936 -5.105 7.964", "Si 2.612 -5.111 7.954", "Si -0.424 -2.811 8.273", "Si 2.106 -2.813 8.280", "Ni -2.532 -4.541 9.787", "Ni 0.840 -4.510 9.602", "Ni -1.187 -1.149 9.780", "Ni 2.878 -1.145 9.776", "Si -0.837 -3.246 15.740", "Si 2.510 -3.246 15.740", "Si -2.506 -0.413 11.460", "Si 0.802 -0.449 16.483", "Ni -2.505 -3.855 12.233", "Ni 0.870 -3.810 17.367", "Ni -0.810 -1.727 12.323", "Ni 2.500 -1.718 17.355", "Si -0.837 -5.096 13.185", "Si 2.510 -5.096 13.185", "Si -2.510 -2.315 13.914", "Si 0.837 -2.315 13.914", "Ni -2.510 -4.511 14.787", "Ni 0.837 -4.511 14.787", "Ni -0.837 -1.050 14.867", "Ni 2.510 -1.050 14.867", "Si -0.867 -3.216 21.354", "Si 2.489 -4.209 21.018", "Si -2.490 -0.448 16.479", "Si 2.498 -0.266 21.700", "Ni -2.565 -3.809 17.367", "Ni 1.198 -2.352 21.262", "Ni -0.852 -1.735 17.462", "Ni 3.761 -2.341 21.273", "Si -0.849 -5.058 18.158", "Si 2.495 -5.091 18.432", "Si -2.472 -2.301 19.076", "Si 0.763 -2.299 19.068", "Ni -2.232 -4.539 19.989", "Ni 0.513 -4.530 19.986", "Ni -0.858 -0.945 20.178", "Ni 2.491 -1.050 19.671"]}}, "notes_on_the_results": {"doubts": ["The wider slab's relaxation reaches its held middle, whose bonds changed by up to 7.6% and whose forces reach 0.3 eV/Å. So a thicker slab may give a lower work."]}, "run_times": ["r²SCAN relaxation of the crystal, in VASP (8 atoms): 1,353 s on 32 vCPUs (AMD EPYC).", "a search of cuts and their faces on the learned potential PET-MAD, 2 runs (24 atoms): 348 to 500 s each on 16 vCPUs (AMD EPYC).", "r²SCAN relaxation of a slab, in VASP, 13 runs (24 to 48 atoms): 1,563 to 10,740 s each on 32 vCPUs (AMD EPYC, Intel Xeon).", "r²SCAN trial of moments, in VASP, 4 runs (24 to 48 atoms): 713 to 4,123 s each on 32 vCPUs (AMD EPYC, Intel Xeon).", "r²SCAN relaxation of a slab, from a shake, in VASP (24 atoms): 3,752 s on 32 vCPUs (Intel Xeon).", "r²SCAN single point of a slab, in VASP, 7 runs (24 to 48 atoms): 353 to 3,307 s each on 32 vCPUs (AMD EPYC, Intel Xeon).", "r²SCAN single point of the closed cell, in VASP (24 atoms): 536 s on 32 vCPUs (AMD EPYC).", "r²SCAN single point of a partly opened cut, in VASP, 10 runs (24 atoms): 380 to 726 s each on 32 vCPUs (AMD EPYC, Intel Xeon).", "PBEsol relaxation of the crystal, in VASP (8 atoms): 310 s on 32 vCPUs (AMD EPYC).", "PBEsol single point of the closed cell, in VASP (24 atoms): 359 s on 32 vCPUs (AMD EPYC).", "PBEsol single point of a slab, in VASP, 4 runs (24 to 48 atoms): 545 to 2,613 s each on 32 vCPUs (AMD EPYC).", "PBEsol single point of a partly opened cut, in VASP (24 atoms): 285 s on 32 vCPUs (AMD EPYC).", "RPBE relaxation of the crystal, in VASP (8 atoms): 502 s on 32 vCPUs (AMD EPYC).", "RPBE single point of the closed cell, in VASP (24 atoms): 309 s on 32 vCPUs (AMD EPYC).", "RPBE single point of a slab, in VASP, 4 runs (24 to 48 atoms): 386 to 6,960 s each on 32 vCPUs (AMD EPYC, Intel Xeon).", "RPBE single point of a partly opened cut, in VASP (24 atoms): 327 s on 32 vCPUs (AMD EPYC).", "r²SCAN+rVV10 single point of the closed cell, in VASP (24 atoms): 414 s on 32 vCPUs (AMD EPYC).", "r²SCAN+rVV10 single point of a slab, in VASP, 4 runs (24 to 48 atoms): 738 to 3,744 s each on 32 vCPUs (AMD EPYC, Intel Xeon).", "r²SCAN+rVV10 single point of a partly opened cut, in VASP (24 atoms): 712 s on 32 vCPUs (AMD EPYC).", "a search of faces in a wider cell on the learned potential PET-MAD, 9 runs (48 atoms): 346 to 1,425 s each on 16 vCPUs (AMD EPYC, Intel Xeon).", "r²SCAN phonons and stiffness of the unstrained crystal, in VASP (32 atoms): 7,366 s on 32 vCPUs (AMD EPYC)."]}